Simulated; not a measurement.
{"subject": "A step of wet etching: the Si–Si bond of SiF₃–SiH₂F, attacked in water by water, with 3 further water molecules", "context": "The cluster is a free molecule that stands for one site of silicon, with no lattice to hold it. The etchant is met in rinses and every aqueous bath. Clusters and etchants are crossed systematically, so this needn't be a workable etch, and one step's rate isn't a film's etch rate.", "cluster_smiles": "F[Si:1](F)(F)[SiH2:2]F", "etchant_smiles": "[OH2:3]", "numbered_atoms": "1 is the centre, 2 leaves it, and 3 or an atom like it attacks. Protons on N, O, S and halogens are free to move, so the names are of the starting forms.", "total_charge": 0, "method": {"search": "A learned potential (OrbMol-v2), with a correction for the solvent that we fitted to DFT, searched at random for the complexes, intermediates and saddles, with protons passing directly or by way of the other molecules. It kept only paths on which the named etchant breaks the named bond, though a water may bind the centre too, and which leave the cluster's other bonds whole. So an attack by another of the molecules, on another bond or on a capping group may be faster. Most of that search ran on a quicker network that we taught to copy the potential, which then refined the lowest. All structures are closed shells, so no path by way of radicals, or of the solid's own electrons and holes, was searched.", "structures_and_vibrations": "B3LYP-D4 in PySCF, in a C-PCM continuum of water with SMD's radii (but at least 2 Å for metals), then converged the lowest candidates, followed each saddle downhill to both its ends by relaxations in short steps, and gave the vibrations, by differences of its forces. Its basis is def2-SVP on H to F, and def2-TZVP on heavier atoms without the main groups' f functions, with diffuse functions on N, chalcogens and halogens. Every structure, vibration and energy here is from DFT or beyond. ", "energies": "Final energies are single points by PySCF, in the def2-TZVPD basis with density fitting, in SMD's continuum of water at 25 °C, with SMD18's radii for Br and I and at least 2 Å for each metal. Elements past Kr have def2's scalar-relativistic core potentials, and there is no other relativity, no spin–orbit coupling and no counterpoise correction. The second continuum is C-PCM, with 1.2 times the van der Waals radii (1.32 Å for H, and at least 2.4 Å for metals) and no surface tensions. The values in a vacuum are on the same structures. There most ions with two or more negative charges don't bind their last electrons, which only the basis holds in. CCSD(T) is a composite estimate of its basis limit in a vacuum, with ωB97M-V's solvation energy added: Hartree–Fock in quadruple zeta, MP2's correlation extrapolated from triple and quadruple zeta (both by PySCF), and Psi4's DLPNO-CCSD(T) less its local MP2 in triple zeta, with its normal cut-offs, but for a tight one on pairs and looser ones on triples. The bases are jun-cc-pV(n+d)Z for H, B to F and Al to Cl, cc-pwCVnZ for the d block, and aug-cc-pwCVnZ less its highest diffuse shell for the heavier p block, with core potentials from Cu on. The d block's outer cores and the heavier p block's d shells are correlated, and other cores are frozen. On 14 small reactions of ours, the local approximation was 0.014 eV (0.6% of their mean size) from canonical CCSD(T) on average, and at most 0.04 eV (3%), and bound every complex a little too weakly.", "charges_and_bond_orders": "Charges, Wiberg's bond orders (both in intrinsic atomic orbitals) and frontier levels are ωB97M-V's in SMD. Atoms are numbered by their lines in that point's own structure, and angles are in degrees.", "free_energies": "A free energy adds to each method's energy the zero-point and thermal terms of a rigid rotor and harmonic oscillator, with Grimme's free-rotor entropy for soft modes, at 1 mol/L. Each state is the lowest arrangement that was found for it, with no symmetry number or entropy of conformers, so values are for one bond. Changes of conformer and of hydrogen bonds, the moves of protons away from an intermediate's centre or within the reactants' and products' complexes, and a metal's uptake of water are all taken to be fast.", "barriers_and_rates": "The barrier is the largest rise in free energy along the path, from the separate reactants, their complex, or any intermediate that is reached before that rise's top. B3LYP-D4, with estimated thermal terms, judges which minima off the path are so reached. But where such a minimum seemed deep enough to raise the barrier, and its way in lay within about 30 kJ/mol of that top, ωB97M-V at 25 °C settles it for all methods. Every method's barrier is along the path that is lowest by ωB97M-V, which needn't be its own lowest. Rates are Eyring's, with no tunnelling or recrossing. The continuum is that of pure water at 25 °C at every temperature, which is a rough stand-in for a hot or concentrated bath, and its own entropy is counted in the energy. Bringing molecules together costs a gas's entropy here, so a barrier from the separate reactants probably grows too fast with temperature, by roughly 15 kJ/mol in 100 K, and these rates give no reliable activation energy."}, "known_errors": "These calculations missed their check against measurements, in every method. On 31 measured rates of molecules in water, ωB97M-V's barriers are 13 kJ/mol (17%) off on average, which is over a hundredfold in rate. It orders 49 of 53 clearly different pairs of molecules' rates rightly, but its differences are about as far off as the measured ones are large. Against 19 etch rates of Si, Ge and their compounds, each taken as one site's barrier, it's 27 kJ/mol (30%) off, and orders only 16 of 21 clear pairs rightly, so it doesn't predict selectivities. Its 22 activation energies are 30 kJ/mol (51%) too low on average. No molecule tested an oxidation, fluoride's attack on Si, or any bond of Si or Ge but Si–O, and nothing tested HfO₂, ZrO₂, a low-k film or any III–V compound but AlN. For Si–Si and Si–H bonds, ωB97M-V's barriers are 4 kJ/mol (5%) off on average against five etch rates of silicon, in baths with no oxidant. In our own tests, three new searches in place of the one, with an earlier and less thorough way of following them up, moved 102 barriers by 4 kJ/mol (6%) on average, 13 of them by over 10, and by at most 26. Converging and vibrating the structures again in a triple-zeta basis on every atom moved 21 smaller cases' barriers by 1.2 kJ/mol (1.4%) on average, and by at most 4. The forces leave out the grid's response. Adding it, on a finer grid, moved 34 structures' free energies by 0.3 kJ/mol on average (0.4% of a typical barrier), and by at most 3.", "separate_reactants": {"about": "The zero of every level is the cluster alone at 1 mol/L, and the etchant together with its waters at 13.8 mol/L, which is pure water's 55.3 shared among such clusters, each in the continuum.", "cluster": {"centre": "Si3", "centre's_charge": 1.68, "centre's_neighbours": [{"atoms": "Si3–Si2", "group": "SiH₂(F), which leaves", "length_ang": 2.347, "bond_order": 0.89, "charge": 0.9}, {"atoms": "Si3–F4", "group": "F", "length_ang": 1.599, "bond_order": 0.65, "charge": -0.57, "hydrogen_bonds_accepted": 0, "angle_from_the_leaving_atom": 113}, {"atoms": "Si3–F5", "group": "F", "length_ang": 1.599, "bond_order": 0.65, "charge": -0.57, "hydrogen_bonds_accepted": 0, "angle_from_the_leaving_atom": 112}, {"atoms": "Si3–F6", "group": "F", "length_ang": 1.599, "bond_order": 0.65, "charge": -0.57, "hydrogen_bonds_accepted": 0, "angle_from_the_leaving_atom": 113}], "highest_filled_eV": -11.337, "lowest_empty_eV": 0.451}, "etchant_with_its_waters": {"molecules": "4 H₂O", "highest_filled_eV": -11.552}}, "mechanism": "associative: the centre takes a new group, and the bond breaks afterwards", "lowest_path_found": [{"point": "the reactants' complex", "molecules": "Si₂H₂F₄ + 4 H₂O", "free_energy_at_25_C_kJ_per_mol": {"ωB97M-V": 1.4, "PBE0-D3(BJ)": 4.5, "r²SCAN-D4": 0.6, "LC-ωPBE-D3(BJ)": 3.4, "CCSD(T)": 8.8, "ωB97M-V in C-PCM": 5.0}, "energy_without_thermal_terms_by_ωB97M-V_kJ_per_mol": -45.7, "centre": "Si2", "centre's_charge": 1.65, "centre's_neighbours": [{"atoms": "Si2–Si5", "group": "SiH₂(F), which leaves", "length_ang": 2.323, "bond_order": 0.89, "charge": 0.87}, {"atoms": "Si2–F1", "group": "F", "length_ang": 1.603, "bond_order": 0.64, "charge": -0.58, "hydrogen_bonds_accepted": 0, "angle_from_the_leaving_atom": 114}, {"atoms": "Si2–F3", "group": "F", "length_ang": 1.603, "bond_order": 0.64, "charge": -0.58, "hydrogen_bonds_accepted": 0, "angle_from_the_leaving_atom": 114}, {"atoms": "Si2–F4", "group": "F", "length_ang": 1.608, "bond_order": 0.64, "charge": -0.58, "hydrogen_bonds_accepted": 0, "angle_from_the_leaving_atom": 114}]}, {"point": "saddle 1", "what": "Between the two ends of its descents, Si2–O8 forms and H15 moves from O8 to O7.", "unstable_mode_per_cm": "168i", "that_mode_mostly_changes": ["Si2–O8"], "free_energy_at_25_C_kJ_per_mol": {"ωB97M-V": 43.2, "PBE0-D3(BJ)": 46.8, "r²SCAN-D4": 40.8, "LC-ωPBE-D3(BJ)": 46.9, "CCSD(T)": 51.1, "ωB97M-V in C-PCM": 45.0}, "energy_without_thermal_terms_by_ωB97M-V_kJ_per_mol": -4.7, "centre": "Si2", "centre's_charge": 1.66, "centre's_neighbours": [{"atoms": "Si2–Si5", "group": "SiH₂(F), which leaves", "length_ang": 2.351, "bond_order": 0.87, "charge": 0.85}, {"atoms": "Si2–F1", "group": "F", "length_ang": 1.612, "bond_order": 0.62, "charge": -0.58, "hydrogen_bonds_accepted": 0, "angle_from_the_leaving_atom": 100}, {"atoms": "Si2–F3", "group": "F", "length_ang": 1.611, "bond_order": 0.63, "charge": -0.58, "hydrogen_bonds_accepted": 0, "angle_from_the_leaving_atom": 102}, {"atoms": "Si2–F4", "group": "F", "length_ang": 1.611, "bond_order": 0.63, "charge": -0.58, "hydrogen_bonds_accepted": 0, "angle_from_the_leaving_atom": 103}, {"atoms": "Si2–O8", "group": "OH₂", "length_ang": 2.305, "bond_order": 0.22, "charge": -0.71, "hydrogen_bonds_accepted": 1, "angle_from_the_leaving_atom": 177}]}, {"point": "intermediate 1", "what": "an adduct", "molecules": "Si₂H₃OF₄⁻ + H₃O⁺ + 2 H₂O", "free_energy_at_25_C_kJ_per_mol": {"ωB97M-V": 2.1, "PBE0-D3(BJ)": 0.9, "r²SCAN-D4": -5.7, "LC-ωPBE-D3(BJ)": 0.6, "CCSD(T)": 15.5, "ωB97M-V in C-PCM": 14.5}, "energy_without_thermal_terms_by_ωB97M-V_kJ_per_mol": -55.9, "centre": "Si2", "centre's_charge": 1.64, "centre's_neighbours": [{"atoms": "Si2–Si5", "group": "SiH₂(F), which leaves", "length_ang": 2.343, "bond_order": 0.85, "charge": 0.78}, {"atoms": "Si2–F1", "group": "F", "length_ang": 1.644, "bond_order": 0.59, "charge": -0.6, "hydrogen_bonds_accepted": 0, "angle_from_the_leaving_atom": 123}, {"atoms": "Si2–F3", "group": "F", "length_ang": 1.72, "bond_order": 0.48, "charge": -0.65, "hydrogen_bonds_accepted": 0, "angle_from_the_leaving_atom": 89}, {"atoms": "Si2–F4", "group": "F", "length_ang": 1.728, "bond_order": 0.46, "charge": -0.63, "hydrogen_bonds_accepted": 1, "angle_from_the_leaving_atom": 91}, {"atoms": "Si2–O9", "group": "OH", "length_ang": 1.687, "bond_order": 0.66, "charge": -0.86, "hydrogen_bonds_accepted": 1, "angle_from_the_leaving_atom": 121}]}, {"point": "saddle 2", "what": "Between the two ends of its descents, Si2–Si5 breaks, H13 moves from O10 to O7, H17 moves from O9 to Si5 and H18 moves from O7 to O9.", "unstable_mode_per_cm": "181i", "that_mode_mostly_changes": ["Si5–H17", "Si2–Si5"], "free_energy_at_25_C_kJ_per_mol": {"ωB97M-V": 79.7, "PBE0-D3(BJ)": 82.8, "r²SCAN-D4": 77.9, "LC-ωPBE-D3(BJ)": 98.1, "CCSD(T)": 96.8, "ωB97M-V in C-PCM": 92.4}, "energy_without_thermal_terms_by_ωB97M-V_kJ_per_mol": 33.2, "centre": "Si2", "centre's_charge": 2.06, "centre's_neighbours": [{"atoms": "Si2–Si5", "group": "SiH₂(F), which leaves", "length_ang": 3.269, "bond_order": 0.18, "charge": 0.27}, {"atoms": "Si2–F1", "group": "F", "length_ang": 1.602, "bond_order": 0.64, "charge": -0.58, "hydrogen_bonds_accepted": 0, "angle_from_the_leaving_atom": 175}, {"atoms": "Si2–F3", "group": "F", "length_ang": 1.591, "bond_order": 0.65, "charge": -0.56, "hydrogen_bonds_accepted": 0, "angle_from_the_leaving_atom": 82}, {"atoms": "Si2–F4", "group": "F", "length_ang": 1.597, "bond_order": 0.63, "charge": -0.56, "hydrogen_bonds_accepted": 0, "angle_from_the_leaving_atom": 75}, {"atoms": "Si2–O9", "group": "OH", "length_ang": 1.618, "bond_order": 0.78, "charge": -0.89, "hydrogen_bonds_accepted": 1, "angle_from_the_leaving_atom": 76}], "other_changing_bonds": [{"atoms": "Si5–H17", "length_ang": 2.476, "bond_order": 0.1}, {"atoms": "O7–H13", "length_ang": 1.508, "bond_order": 0.2}, {"atoms": "O10–H13", "length_ang": 1.036, "bond_order": 0.63}]}, {"point": "the products' complex", "molecules": "SiHOF₃ + SiH₃F + 3 H₂O", "free_energy_at_25_C_kJ_per_mol": {"ωB97M-V": -107.6, "PBE0-D3(BJ)": -91.9, "r²SCAN-D4": -109.1, "LC-ωPBE-D3(BJ)": -96.4, "CCSD(T)": -104.2, "ωB97M-V in C-PCM": -105.0}, "energy_without_thermal_terms_by_ωB97M-V_kJ_per_mol": -144.8, "centre": "Si2", "centre's_charge": 2.12, "centre's_neighbours": [{"atoms": "Si2–Si5", "group": "SiH₃(F), which leaves", "length_ang": 4.101, "bond_order": 0, "charge": 1.09}, {"atoms": "Si2–F1", "group": "F", "length_ang": 1.591, "bond_order": 0.65, "charge": -0.57, "hydrogen_bonds_accepted": 0}, {"atoms": "Si2–F3", "group": "F", "length_ang": 1.591, "bond_order": 0.65, "charge": -0.57, "hydrogen_bonds_accepted": 0}, {"atoms": "Si2–F4", "group": "F", "length_ang": 1.591, "bond_order": 0.65, "charge": -0.57, "hydrogen_bonds_accepted": 0}, {"atoms": "Si2–O9", "group": "OH", "length_ang": 1.577, "bond_order": 0.88, "charge": -0.94, "hydrogen_bonds_accepted": 0}]}], "barrier": {"at_25_C_kJ_per_mol": {"ωB97M-V": 79.7, "PBE0-D3(BJ)": 82.8, "r²SCAN-D4": 83.6, "LC-ωPBE-D3(BJ)": 98.1, "CCSD(T)": 96.8, "ωB97M-V in C-PCM": 92.4}, "range_over_the_methods_kJ_per_mol": 18.4, "that_range_as_percent_of_ωB97M-V's_barrier": 23, "by_ωB97M-V_it_runs": "from the separate reactants to saddle 2", "its_parts_by_ωB97M-V_kJ_per_mol": {"energy_in_a_vacuum": 76.5, "the_continuum": -43.2, "zero_point_energy": 1.9, "thermal_enthalpy": -0.9, "minus_T_times_entropy": 45.5}, "the_same_rise_by_the_structures'_B3LYP-D4_kJ_per_mol": 86.8}, "rates": [{"celsius": 25, "barrier_by_ωB97M-V_kJ_per_mol": 79.7, "log10_of_the_rate_per_second_in_pure_water": {"ωB97M-V": -1.2, "PBE0-D3(BJ)": -1.7, "r²SCAN-D4": -1.9, "LC-ωPBE-D3(BJ)": -4.4, "CCSD(T)": -4.2, "ωB97M-V in C-PCM": -3.4}}, {"celsius": 80, "barrier_by_ωB97M-V_kJ_per_mol": 88.8, "log10_of_the_rate_per_second_in_pure_water": {"ωB97M-V": -0.3, "PBE0-D3(BJ)": -0.7, "r²SCAN-D4": 0.0, "LC-ωPBE-D3(BJ)": -3.0, "CCSD(T)": -2.8, "ωB97M-V in C-PCM": -2.2}}, {"celsius": 160, "barrier_by_ωB97M-V_kJ_per_mol": 102.2, "log10_of_the_rate_per_second_in_pure_water": {"ωB97M-V": 0.6, "PBE0-D3(BJ)": 0.3, "r²SCAN-D4": 0.8, "LC-ωPBE-D3(BJ)": -1.6, "CCSD(T)": -1.4, "ωB97M-V in C-PCM": -0.9}}], "net_reaction": {"about": "That bond's reaction with the neutral reagent, between separate molecules in the continuum with no explicit water, each at 1 mol/L but for water, which is pure. Against eight measured equilibria, ωB97M-V's net reactions are 28 kJ/mol (109%) too favourable for the four in which HF replaces a borate's OH, and 6 (47%) off on average for the rest.", "smiles": "F[SiH2][Si](F)(F)F + O >> F[SiH3] + O[Si](F)(F)F", "free_energy_at_25_C_kJ_per_mol": {"ωB97M-V": -136.6, "PBE0-D3(BJ)": -119.1, "r²SCAN-D4": -134.2, "LC-ωPBE-D3(BJ)": -123.1, "CCSD(T)": -136.4, "ωB97M-V in C-PCM": -141.2}, "energy_without_thermal_terms_by_ωB97M-V_kJ_per_mol": -120.9}, "other_saddles_or_held_points": {"about": "These are the structures' own B3LYP-D4 energies, with no thermal terms, above the reactants' complex. None is on the paths above.", "list": [{"between": ["intermediate 1", "an intermediate with the bond broken and a new group on the centre"], "is_a_saddle": true, "energy_kJ_per_mol": 94.7, "changing_bonds_ang": ["Si–Si 3.65"]}, {"between": ["the products' complex", "an intermediate with the bond broken and a new group on the centre"], "is_a_saddle": true, "energy_kJ_per_mol": 106.5, "changing_bonds_ang": ["Si–H 5.79", "O–H 1.08", "O–H 1.39", "O–H 1.03"]}]}, "starts_in_the_search": 7508, "series": ["SiF₃ bound to a substituted Si, in which what changes is the group that leaves", "SiF₃–SiH₂F with each etchant"], "structures_ang": {"the separate cluster": ["F 0.903 0.732 1.938", "Si 1.133 0.135 0.444", "Si -1.011 -0.146 -0.468", "F -1.952 -1.078 0.429", "F -0.972 -0.822 -1.917", "F -1.810 1.228 -0.644", "H 1.898 1.122 -0.343", "H 1.810 -1.171 0.560"], "the reactants' complex": ["F 1.432 2.146 -0.879", "Si 0.644 1.076 -1.776", "F 1.184 -0.363 -1.321", "F 1.266 1.275 -3.246", "Si -1.670 1.281 -1.710", "F -2.086 1.685 -3.254", "O 1.646 0.371 2.011", "O 1.357 -2.358 1.786", "O -0.794 0.688 0.564", "O -1.216 -1.907 0.968", "H -2.360 0.000 -1.484", "H -2.128 2.429 -0.911", "H 0.850 0.608 1.488", "H 2.388 0.776 1.537", "H 1.582 -1.398 1.860", "H 1.941 -2.704 1.094", "H -1.021 -0.273 0.733", "H -1.320 1.205 1.194", "H -1.398 -2.352 0.126", "H -0.297 -2.183 1.218"], "saddle 1": ["F -0.961 -2.318 0.242", "Si -1.368 -0.943 -0.495", "F -1.025 0.441 0.255", "F -1.134 -0.917 -2.088", "Si -3.709 -1.035 -0.304", "F -4.332 0.347 -0.926", "O 1.877 1.436 -1.455", "O 0.935 -0.877 -0.555", "O 1.906 -0.297 2.002", "O 2.288 2.284 1.109", "H -4.156 -1.100 1.107", "H -4.301 -2.151 -1.078", "H 2.049 1.848 -0.569", "H 1.192 1.986 -1.865", "H 1.288 -0.039 -0.980", "H 1.347 -1.618 -1.028", "H 1.177 -0.387 2.635", "H 1.543 -0.620 1.147", "H 2.191 1.395 1.532", "H 3.193 2.566 1.313"], "intermediate 1": ["F 2.760 -1.749 0.391", "Si 1.571 -0.687 0.792", "F 2.515 -0.143 2.122", "F 0.632 -1.282 -0.532", "Si -0.150 -1.206 2.296", "F -1.617 -1.181 1.526", "O -2.404 1.198 0.133", "O -0.361 1.681 -1.350", "O 1.645 0.822 0.041", "O -0.280 -0.342 -2.927", "H -0.297 -0.214 3.390", "H -0.052 -2.561 2.896", "H -3.223 1.101 -0.378", "H -1.193 1.509 -0.770", "H 0.445 1.422 -0.781", "H -0.375 0.968 -2.087", "H 2.142 1.496 0.531", "H -2.271 0.338 0.575", "H 0.141 -0.878 -2.223", "H 0.373 -0.292 -3.643"], "saddle 2": ["F 2.850 -1.569 0.864", "Si 1.349 -1.202 1.287", "F 1.084 -2.171 2.521", "F 0.518 -1.714 0.023", "Si -1.746 -0.343 1.893", "F -2.374 0.313 0.401", "O 1.299 2.092 -0.710", "O -0.218 -1.046 -2.781", "O 1.426 0.388 1.575", "O -0.881 1.109 -1.573", "H -2.704 0.361 2.840", "H -2.470 -1.678 1.851", "H -0.014 1.540 -1.203", "H 1.248 3.033 -0.477", "H 0.278 -1.574 -2.132", "H 0.400 -0.899 -3.515", "H 0.522 0.651 1.893", "H 1.497 1.622 0.126", "H -0.612 0.254 -2.080", "H -1.453 0.832 -0.803"], "the products' complex": ["F 0.142 -1.151 2.436", "Si 1.008 0.064 1.881", "F 0.096 1.357 2.045", "F 2.207 0.273 2.905", "Si 1.012 2.379 -1.503", "F -0.431 1.655 -1.230", "O -1.804 -2.322 -0.239", "O -2.496 0.287 0.215", "O 1.545 -0.149 0.414", "O 0.628 -1.811 -1.254", "H 1.888 1.395 -2.164", "H 0.719 3.523 -2.394", "H 1.157 -2.624 -1.272", "H -0.266 -2.077 -0.900", "H -2.494 0.575 1.141", "H -1.807 0.823 -0.214", "H 1.541 2.834 -0.205", "H -2.086 -1.403 -0.005", "H -1.736 -2.789 0.608", "H 1.178 -0.839 -0.266"]}, "run_times": ["search by a learned potential (OrbMol-v2) plus a model of solvation, 2 runs (12 to 20 atoms): 287 to 1,485 s each on 16 vCPUs (AMD EPYC).", "convergence of saddles, with the descents to their ends, by B3LYP-D4 in C-PCM water, in PySCF, 4 runs (20 atoms): 528 to 889 s each on 8 vCPUs (AMD EPYC, Intel Xeon).", "relaxation of the lowest candidates by B3LYP-D4 in C-PCM water, in PySCF, 4 runs (20 atoms): 244 to 399 s each on 8 vCPUs (AMD EPYC, Intel Xeon).", "vibrations by B3LYP-D4 in C-PCM water, in PySCF, 6 runs (20 atoms): 285 to 567 s each on 16 vCPUs (AMD EPYC, Intel Xeon).", "def2-TZVPD single points in PySCF, in four functionals in SMD water, and in ωB97M-V also in C-PCM and a vacuum, 13 runs (3 to 20 atoms): 18 to 770 s each on 4 vCPUs (AMD EPYC, Intel Xeon).", "search by a learned potential (OrbMol-v2) plus a model of solvation, 4 runs (3 to 8 atoms): 10 to 93 s each on 4 vCPUs (AMD EPYC).", "relaxation of the lowest candidates by B3LYP-D4 in C-PCM water, in PySCF, 5 runs (3 to 12 atoms): 16 to 133 s each on 4 vCPUs (AMD EPYC).", "vibrations by B3LYP-D4 in C-PCM water, in PySCF, 5 runs (3 to 12 atoms): 7 to 235 s each on 4 vCPUs (AMD EPYC, Intel Xeon)."]}